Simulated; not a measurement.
{"formula": "Cs2SrCo3F12", "space_group": "C2/m", "property": "refractive index and optical absorption", "method": {"name": "r²SCAN+U by independent particles, moved to HSE06's gap, without excitons, local fields, phonons or spin–orbit coupling", "program": "dft", "known_error": "We have no test on magnets, and in our tests on 54 other crystals with direct gaps over 1.2 eV, it missed the refractive index measured below the gap by 3% on average."}, "notes": ["HSE06 can hold up moments and open a false gap in a compound that is really a metal, as many with one d electron or a mixed valence are.", "The onsets share the error of HSE06's gap. In our tests on 44 magnetic insulators of 3d metals, HSE06 missed the measured gap, mostly an edge of absorption, by 0.7 eV on average, and was usually too wide.", "Coordinates of k are in the reciprocal axes of the conventional cell.", "The remaining notes are on the crystal's structure and ground state.", "In our tests on five chlorides and bromides, the gap in r²SCAN with a U was up to 1.5 eV too narrow. We have tested no fluoride, whose gap may be several eV too narrow.", "r²SCAN+U can choose the wrong magnetic order, or give one to a crystal that really has none.", "With a U, an order of the d orbitals can distort a crystal far more than it really does."], "caution": "Some of these results are doubtful; see the notes after them.", "values": {"refractive_index_at_long_wavelengths": 1.6, "electronic_permittivity": 2.56, "refractive_index_at_589_nm": 1.58, "refractive_index_at_589_nm_by_polarisation": {"at 45° from b": 1.5, "at 46° from b": 1.6, "at 7° from a": 1.63}, "birefringence_at_long_wavelengths": 0.093, "birefringence_at_589_nm": 0.135, "abbe_number": null, "onset_of_direct_absorption_at_1_per_μm_eV": 1.51, "onset_above_band_gap_eV": 0.01, "onset_of_direct_absorption_at_10_per_μm_eV": 4.72, "direct_absorption_at_589_nm_per_μm": 0, "efficiency_of_an_ideal_solar_cell_0.5_μm_thick_by_direct_absorption_percent": 11.1}, "structure": {"cell": {"a": 12.493, "b": 7.421, "c": 7.645, "beta": 124.88}, "sites": [["Cs", "4i", 0.3931, 0, 0.6238], ["Sr", "2a", 0, 0, 0], ["Co", "2c", 0, 0, 0.5], ["Co", "4e", 0.25, 0.25, 0], ["F", "4i", 0.1012, 0, 0.3708], ["F", "4i", 0.2397, 0, 0.0759], ["F", "8j", 0.1149, 0.207, 0.7015], ["F", "8j", 0.1198, 0.2929, 0.0399]], "relaxed_in": "r²SCAN+U (U = 2.3 eV on Co)", "starting_structure": "a calculated one from the Alexandria database"}, "ground_state": {"method": "r²SCAN+U", "program": "dft", "energy_above_hull_meV_per_atom": 14, "magnetic_order": "ferrimagnetic", "kind_of_order_is_decided_in_this_method": false}, "notes_on_the_results": {"notes": ["Every transition is moved up by 0.94 eV, which makes the least direct gap 1.51 eV, as in HSE06. That is also its band gap, to within 0.02 eV.", "The transition across r²SCAN+U's least direct gap, at the zone-boundary point k = (0.5, 0.5, −0.5), is forbidden or nearly so: its Kane energy 2|p|²/m is under 0.01 eV. No transition at that point up to 3.0 eV higher has a mean Kane energy of 1 eV.", "Some polarisation reaches 1 per μm at 1.51 eV, but from 1.85 to 2.35 eV none does, and only at 4.11 eV do they all. The first polarisation lies at 58° from c and the last at 11° from a, 85° apart. In between, the strongest absorption falls back to 0.00 per μm, at 2.00 eV.", "Up to 9 eV, the mean ε₂, smoothed by 0.1 eV, has 5 peaks, of which the lowest in energy and the most prominent are 0.16 at 2.7 eV, 1.2 at 5.1 eV, 0.81 at 6.3 eV and 0.94 at 7.4 eV.", "The mean index rises by 0.0524 from 656 to 486 nm, for an Abbe number of 11.0, which doesn't count, since the crystal absorbs at or near those wavelengths.", "Sunlight (AM1.5G) offers 28.8 mA/cm² above the band gap of 1.50 eV, of which a film 500 nm thick on a mirror, with no reflection at its front, absorbs 10.3. With only the radiative loss of a perfect absorber with that gap, a film's efficiency would be 11.1%. That is as uncertain as the absorption near the edge.", "The shift exceeds the gap that it corrects, so the strength of the absorption near the edge is uncertain. Where that absorption is strong, the index is uncertain too, even at long wavelengths. In a magnet one shift for all transitions is crude, and those within an ion's own shell, which colour many such crystals, are missing.", "A weaker band lies below the main absorption, and the onset at 1 per μm may be either's.", "The remaining notes are on the crystal's structure and ground state.", "The crystal's relaxation moved far from the starting structure.", "The crystal's relaxation began in space group R-3m with 18 atoms in the primitive cell, and didn't keep that symmetry.", "The magnetic order is undecided, since the lowest states are too close to rank with confidence."]}, "run_times": {"this_property": ["HSE06 single point with band energies (18 atoms, 3×3×3 k-mesh, bands at 7 k-points, spin-polarised): 98 s on 16 vCPUs (Intel Xeon).", "r²SCAN+U single point with independent-particle optics (18 atoms, 128 k-points, 163 bands, k·p interpolation between the k-points, spin-polarised): 2.2 min on 16 vCPUs (Intel Xeon).", "r²SCAN+U single point with independent-particle optics (18 atoms, 128 k-points, 1 k-point for the optics, 45 empty bands, spin-polarised): 2.6 min on 16 vCPUs (Intel Xeon).", "Together these used 1.7 vCPU-hours."]}}